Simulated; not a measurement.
{"formula": "LaAuSn", "space_group": "F-43m", "property": "band gap", "method": {"name": "HSE06, without phonons or spin–orbit coupling, but for the values that name the coupling", "program": "dft"}, "notes": ["HSE06's band edges were sought on its k-mesh, at points where the ground state's bands lie at or near their edges, and where its own levels pointed to a narrower gap. So a place that symmetry doesn't fix is usually taken from those bands, and is only rough.", "The change that spin–orbit coupling makes to the gap is from HSE06 made self-consistent with it.", "The gap with the coupling is the one to compare with measurement.", "In our tests on 16 gaps under 4 eV, HSE06 with the coupling was 0.2 eV narrower than measured on average, and it can be 1 eV narrower in an ionic crystal.", "Coordinates of k are in the reciprocal axes of the conventional cell.", "The remaining notes are on the crystal's structure and ground state.", "The ground state's two gaps alone don't show whether spin–orbit coupling has inverted the bands."], "values": {"band_gap_eV": 0.32, "gap_type": "indirect", "valence_top_at": "Γ", "conduction_bottom_at": "near k = (0.79, 0, 0)", "least_direct_gap_eV": 0.85, "least_direct_gap_at": "Γ", "band_gap_with_spin_orbit_eV": 0.16, "least_direct_gap_with_spin_orbit_eV": 0.65}, "structure": {"cell": {"a": 6.967}, "sites": [["La", "4a", 0, 0, 0], ["Au", "4c", 0.25, 0.25, 0.25], ["Sn", "4b", 0.5, 0.5, 0.5]], "relaxed_in": "r²SCAN", "starting_structure": "a calculated one from the Open Quantum Materials Database"}, "ground_state": {"method": "r²SCAN", "program": "dft", "energy_above_hull_meV_per_atom": 0, "band_gap_eV": 0.26, "band_gap_with_spin_orbit_eV": 0.11, "magnetic_order": "none"}, "notes_on_the_results": {"on_the_method": {"known_error": "In our tests on 27 semiconductors to which it gave under 1 eV, HSE06 missed the measured gap by 0.2 eV on average."}}, "run_times": {"this_property": ["HSE06 single point with band energies, 2 runs (3 atoms, 6×6×6 k-mesh, bands at 2 k-points): 17 to 20 s each on 16 vCPUs (AMD EPYC).", "HSE06+SOC single point with band energies, 2 runs (3 atoms, 6×6×6 k-mesh, bands at 2 k-points): 2.5 to 3.1 min each on 16 vCPUs (AMD EPYC).", "Together these used 1.7 vCPU-hours."]}}